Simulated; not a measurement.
{"material": "amorphous Si₀.₈Ge₀.₂O₁.₇₁N₀.₁₉ on 4H-SiC", "family": "amorphous insulators on GaN and silicon carbide", "design": {"channel": "4H-SiC", "host": "Si", "guest": "Ge", "share": 0.2, "nitrogen": 0.1}, "what": "one periodic stack of amorphous Si₀.₈Ge₀.₂O₁.₇₁N₀.₁₉ and 4H-SiC(0001), with two interfaces", "formula": "C120Ge7H24N8O70Si148", "method": "Quenched from the melt with the learned potential PET-MAD, and partly relaxed in r²SCAN with the channel's inner planes held. The barriers use this stack's line-up, HSE06 edges for the channel, and dielectric-dependent PBE0 edges for the vibrating glass. The channel is two mirrored halves, whose backs are capped with hydrogen and face each other across a gap.", "check_against_measurements": {"summary": "Barriers for holes were compared with 18 photoemission values from three groups, mostly of simple oxides on GaN. A change of insulator within one group's values was 0.63 eV off, against 1.03 eV for predicting no change, but among the metal oxides alone it was hardly better than predicting no change. Barriers for electrons failed the same check (1.6 eV off, no better than no change), and oxynitrides, the interface's own dipole and the other properties are unchecked.", "properties": {"barrier for holes": {"bar": "missed, with an error in a change of 0.63 eV, where 0.5 was allowed and predicting no change gives 1.03", "least_change_taken_as_resolved": "0.65 eV"}}, "failed": {"barrier for electrons": "an error in a change of 1.63 eV, against a bar of 0.50 and 1.60 for predicting no change"}}, "known_limit": "Against 12 measured cases on GaN and SiC, ten of this method's conduction edges were within about 0.8 eV, as often high as low. MgO's was about 3 eV too low, and that of an oxide of Al and Ti 1.5 eV too high. So a change in the barrier for electrons between insulators was no better than predicting none.", "caveats": ["By our own rule, a cell is partly crystallised if its cations' strongest Bragg peak is over half a perfect crystal's. Glassy ones have 0.15 to 0.4 of it, and some lie between.", "The hybrid's gaps of these glasses can miss those of real films by about 2 eV either way. Silica's is 9.9 eV against a measured 8.9 (Afanas'ev and Stesmans, 2000), and MgO's barriers on GaN are 2.3 eV for holes and 0.1 for electrons, against a measured 1.2 and 2.8 (Supardan and colleagues, 2019)."], "against_photoemission": "This very pair wasn't compared. In the check's SiO₂ on 4H-SiC, the insulator's conduction edge over the channel's valence edge is 0.13 eV above one group's measured value, and the barrier for holes is 0.88 eV above one group's measured value. Nitrogen moves the valence edge, and this design may miss by another amount.", "quench_ps": 13.8, "partly_crystallised": false, "strongest_bragg_peak_of_the_cations": 0.226, "barriers_ev": {"electrons": 2.079, "holes": 2.317}, "r2scan_gap_at_one_k_point_ev": 2.84, "largest_force_left_ev_angstrom": 0.077, "structure_from_learned_potential": {"lattice_angstrom": [[9.228, 5.328, 0.0], [-9.228, 5.328, 0.0], [0.0, 0.0, 46.22]], "sites_fractional": [["Si", 0.9994, 0.494, 0.594], ["Si", 0.1723, 0.835, 0.5949], ["Si", 0.0083, 0.0014, 0.5939], ["Si", 0.1659, 0.332, 0.5916], ["Si", 0.3294, 0.6698, 0.5929], ["Si", 0.3362, 0.1685, 0.5921], ["Si", 0.5001, 0.5041, 0.5932], ["Si", 0.6669, 0.8351, 0.5904], ["Si", 0.505, 0.0027, 0.5916], ["Si", 0.6676, 0.3323, 0.5936], ["Si", 0.8272, 0.6684, 0.5956], ["Si", 0.8343, 0.1657, 0.5898], ["C", 0.1622, 0.6655, 0.5798], ["C", 0.3361, 0.0008, 0.5793], ["C", 0.1693, 0.1676, 0.5787], ["C", 0.3331, 0.5024, 0.58], ["C", 0.4984, 0.8332, 0.5783], ["C", 0.5025, 0.3365, 0.5803], ["C", 0.666, 0.6676, 0.5789], ["C", 0.8392, 0.9996, 0.5787], ["C", 0.6683, 0.1695, 0.5779], ["C", 0.8339, 0.502, 0.5819], ["C", 0.0006, 0.8308, 0.5814], ["C", 0.0002, 0.3327, 0.578], ["Si", 0.1653, 0.6666, 0.5388], ["Si", 0.3335, 0.9997, 0.5384], ["Si", 0.1666, 0.1664, 0.5382], ["Si", 0.3336, 0.5008, 0.5387], ["Si", 0.4991, 0.8329, 0.5379], ["Si", 0.5005, 0.3338, 0.5387], ["Si", 0.6668, 0.6667, 0.5383], ["Si", 0.8352, 0.9998, 0.538], ["Si", 0.6665, 0.1675, 0.5377], ["Si", 0.8338, 0.5009, 0.5394], ["Si", 0.9998, 0.8323, 0.5394], ["Si", 0.0001, 0.3335, 0.5378], ["C", 0.1667, 0.5, 0.5249], ["C", 0.3333, 0.8333, 0.5249], ["C", 0.1667, 1.0, 0.5249], ["C", 0.3333, 0.3333, 0.5249], ["C", 0.5, 0.6667, 0.5249], ["C", 0.5, 0.1667, 0.5249], ["C", 0.6667, 0.5, 0.5249], ["C", 0.8333, 0.8333, 0.5249], ["C", 0.6667, 1.0, 0.5249], ["C", 0.8333, 0.3333, 0.5249], ["C", 0.0, 0.6667, 0.5249], ["C", 0.0, 0.1667, 0.5249], ["Si", 0.1667, 0.5, 0.484], ["Si", 0.3333, 0.8333, 0.484], ["Si", 0.1667, 1.0, 0.484], ["Si", 0.3333, 0.3333, 0.484], ["Si", 0.5, 0.6667, 0.484], ["Si", 0.5, 0.1667, 0.484], ["Si", 0.6667, 0.5, 0.484], ["Si", 0.8333, 0.8333, 0.484], ["Si", 0.6667, 1.0, 0.484], ["Si", 0.8333, 0.3333, 0.484], ["Si", 0.0, 0.6667, 0.484], ["Si", 0.0, 0.1667, 0.484], ["C", 0.1667, 0.6667, 0.4703], ["C", 0.3333, 0.0, 0.4703], ["C", 0.1667, 0.1667, 0.4703], ["C", 0.3333, 0.5, 0.4703], ["C", 0.5, 0.8333, 0.4703], ["C", 0.5, 0.3333, 0.4703], ["C", 0.6667, 0.6667, 0.4703], ["C", 0.8333, 0.0, 0.4703], ["C", 0.6667, 0.1667, 0.4703], ["C", 0.8333, 0.5, 0.4703], ["C", 0.0, 0.8333, 0.4703], ["C", 0.0, 0.3333, 0.4703], ["Si", 0.1667, 0.6667, 0.4295], ["Si", 0.3333, 0.0, 0.4295], ["Si", 0.1667, 0.1667, 0.4295], ["Si", 0.3333, 0.5, 0.4295], ["Si", 0.5, 0.8333, 0.4295], ["Si", 0.5, 0.3333, 0.4295], ["Si", 0.6667, 0.6667, 0.4295], ["Si", 0.8333, 0.0, 0.4295], ["Si", 0.6667, 0.1667, 0.4295], ["Si", 0.8333, 0.5, 0.4295], ["Si", 0.0, 0.8333, 0.4295], ["Si", 0.0, 0.3333, 0.4295], ["C", 1.0, 0.5, 0.416], ["C", 0.1667, 0.8333, 0.416], ["C", 0.0, 0.0, 0.416], ["C", 0.1667, 0.3333, 0.416], ["C", 0.3333, 0.6667, 0.416], ["C", 0.3333, 0.1667, 0.416], ["C", 0.5, 0.5, 0.416], ["C", 0.6667, 0.8333, 0.416], ["C", 0.5, 1.0, 0.416], ["C", 0.6667, 0.3333, 0.416], ["C", 0.8333, 0.6667, 0.416], ["C", 0.8333, 0.1667, 0.416], ["Si", 1.0, 0.5, 0.375], ["Si", 0.1667, 0.8333, 0.375], ["Si", 0.0, 0.0, 0.375], ["Si", 0.1667, 0.3333, 0.375], ["Si", 0.3333, 0.6667, 0.375], ["Si", 0.3333, 0.1667, 0.375], ["Si", 0.5, 0.5, 0.375], ["Si", 0.6667, 0.8333, 0.375], ["Si", 0.5, 1.0, 0.375], ["Si", 0.6667, 0.3333, 0.375], ["Si", 0.8333, 0.6667, 0.375], ["Si", 0.8333, 0.1667, 0.375], ["C", 0.1667, 0.6667, 0.3614], ["C", 0.3333, 0.0, 0.3614], ["C", 0.1667, 0.1667, 0.3614], ["C", 0.3333, 0.5, 0.3614], ["C", 0.5, 0.8333, 0.3614], ["C", 0.5, 0.3333, 0.3614], ["C", 0.6667, 0.6667, 0.3614], ["C", 0.8333, 0.0, 0.3614], ["C", 0.6667, 0.1667, 0.3614], ["C", 0.8333, 0.5, 0.3614], ["C", 0.0, 0.8333, 0.3614], ["C", 0.0, 0.3333, 0.3614], ["H", 0.1667, 0.6667, 0.3382], ["H", 0.3333, 0.0, 0.3382], ["H", 0.1667, 0.1667, 0.3382], ["H", 0.3333, 0.5, 0.3382], ["H", 0.5, 0.8333, 0.3382], ["H", 0.5, 0.3333, 0.3382], ["H", 0.6667, 0.6667, 0.3382], ["H", 0.8333, 0.0, 0.3382], ["H", 0.6667, 0.1667, 0.3382], ["H", 0.8333, 0.5, 0.3382], ["H", 0.0, 0.8333, 0.3382], ["H", 0.0, 0.3333, 0.3382], ["Si", 0.998, 0.498, 0.0004], ["Si", 0.1648, 0.8351, 0.0013], ["Si", 0.0007, 0.9993, 0.0019], ["Si", 0.1655, 0.3316, 0.0003], ["Si", 0.3299, 0.6727, 0.0009], ["Si", 0.3344, 0.1683, 0.9998], ["Si", 0.4984, 0.5053, 0.9976], ["Si", 0.6592, 0.8293, 0.9978], ["Si", 0.4978, 0.0014, 0.9999], ["Si", 0.6641, 0.3327, 0.0004], ["Si", 0.836, 0.6716, 0.9996], ["Si", 0.8325, 0.1636, 0.999], ["C", 0.1625, 0.6663, 0.0145], ["C", 0.3328, 0.0019, 0.0143], ["C", 0.1683, 0.1674, 0.0142], ["C", 0.3313, 0.5027, 0.012], ["C", 0.4994, 0.8359, 0.0136], ["C", 0.4987, 0.338, 0.0128], ["C", 0.6658, 0.6673, 0.0122], ["C", 0.8291, 0.9954, 0.0129], ["C", 0.6668, 0.1663, 0.013], ["C", 0.8313, 0.5009, 0.0127], ["C", 0.9997, 0.8341, 0.0145], ["C", 0.9985, 0.3313, 0.0136], ["Si", 0.166, 0.6664, 0.0549], ["Si", 0.3334, 0.0005, 0.0547], ["Si", 0.1674, 0.1668, 0.0548], ["Si", 0.3331, 0.5004, 0.0539], ["Si", 0.5005, 0.8343, 0.0544], ["Si", 0.4997, 0.3347, 0.0541], ["Si", 0.6664, 0.6667, 0.0538], ["Si", 0.8317, 0.9986, 0.0541], ["Si", 0.6668, 0.1662, 0.0542], ["Si", 0.8327, 0.5001, 0.0542], ["Si", 1.0, 0.8334, 0.055], ["Si", 0.9996, 0.3328, 0.0544], ["C", 0.1667, 0.5, 0.068], ["C", 0.3333, 0.8333, 0.068], ["C", 0.1667, 1.0, 0.068], ["C", 0.3333, 0.3333, 0.068], ["C", 0.5, 0.6667, 0.068], ["C", 0.5, 0.1667, 0.068], ["C", 0.6667, 0.5, 0.068], ["C", 0.8333, 0.8333, 0.068], ["C", 0.6667, 1.0, 0.068], ["C", 0.8333, 0.3333, 0.068], ["C", 0.0, 0.6667, 0.068], ["C", 0.0, 0.1667, 0.068], ["Si", 0.1667, 0.5, 0.109], ["Si", 0.3333, 0.8333, 0.109], ["Si", 0.1667, 1.0, 0.109], ["Si", 0.3333, 0.3333, 0.109], ["Si", 0.5, 0.6667, 0.109], ["Si", 0.5, 0.1667, 0.109], ["Si", 0.6667, 0.5, 0.109], ["Si", 0.8333, 0.8333, 0.109], ["Si", 0.6667, 1.0, 0.109], ["Si", 0.8333, 0.3333, 0.109], ["Si", 0.0, 0.6667, 0.109], ["Si", 0.0, 0.1667, 0.109], ["C", 0.1667, 0.6667, 0.1226], ["C", 0.3333, 0.0, 0.1226], ["C", 0.1667, 0.1667, 0.1226], ["C", 0.3333, 0.5, 0.1226], ["C", 0.5, 0.8333, 0.1226], ["C", 0.5, 0.3333, 0.1226], ["C", 0.6667, 0.6667, 0.1226], ["C", 0.8333, 0.0, 0.1226], ["C", 0.6667, 0.1667, 0.1226], ["C", 0.8333, 0.5, 0.1226], ["C", 0.0, 0.8333, 0.1226], ["C", 0.0, 0.3333, 0.1226], ["Si", 0.1667, 0.6667, 0.1634], ["Si", 0.3333, 0.0, 0.1634], ["Si", 0.1667, 0.1667, 0.1634], ["Si", 0.3333, 0.5, 0.1634], ["Si", 0.5, 0.8333, 0.1634], ["Si", 0.5, 0.3333, 0.1634], ["Si", 0.6667, 0.6667, 0.1634], ["Si", 0.8333, 0.0, 0.1634], ["Si", 0.6667, 0.1667, 0.1634], ["Si", 0.8333, 0.5, 0.1634], ["Si", 0.0, 0.8333, 0.1634], ["Si", 0.0, 0.3333, 0.1634], ["C", 1.0, 0.5, 0.1769], ["C", 0.1667, 0.8333, 0.1769], ["C", 0.0, 0.0, 0.1769], ["C", 0.1667, 0.3333, 0.1769], ["C", 0.3333, 0.6667, 0.1769], ["C", 0.3333, 0.1667, 0.1769], ["C", 0.5, 0.5, 0.1769], ["C", 0.6667, 0.8333, 0.1769], ["C", 0.5, 1.0, 0.1769], ["C", 0.6667, 0.3333, 0.1769], ["C", 0.8333, 0.6667, 0.1769], ["C", 0.8333, 0.1667, 0.1769], ["Si", 1.0, 0.5, 0.2179], ["Si", 0.1667, 0.8333, 0.2179], ["Si", 0.0, 0.0, 0.2179], ["Si", 0.1667, 0.3333, 0.2179], ["Si", 0.3333, 0.6667, 0.2179], ["Si", 0.3333, 0.1667, 0.2179], ["Si", 0.5, 0.5, 0.2179], ["Si", 0.6667, 0.8333, 0.2179], ["Si", 0.5, 1.0, 0.2179], ["Si", 0.6667, 0.3333, 0.2179], ["Si", 0.8333, 0.6667, 0.2179], ["Si", 0.8333, 0.1667, 0.2179], ["C", 0.1667, 0.6667, 0.2315], ["C", 0.3333, 0.0, 0.2315], ["C", 0.1667, 0.1667, 0.2315], ["C", 0.3333, 0.5, 0.2315], ["C", 0.5, 0.8333, 0.2315], ["C", 0.5, 0.3333, 0.2315], ["C", 0.6667, 0.6667, 0.2315], ["C", 0.8333, 0.0, 0.2315], ["C", 0.6667, 0.1667, 0.2315], ["C", 0.8333, 0.5, 0.2315], ["C", 0.0, 0.8333, 0.2315], ["C", 0.0, 0.3333, 0.2315], ["H", 0.1667, 0.6667, 0.2547], ["H", 0.3333, 0.0, 0.2547], ["H", 0.1667, 0.1667, 0.2547], ["H", 0.3333, 0.5, 0.2547], ["H", 0.5, 0.8333, 0.2547], ["H", 0.5, 0.3333, 0.2547], ["H", 0.6667, 0.6667, 0.2547], ["H", 0.8333, 0.0, 0.2547], ["H", 0.6667, 0.1667, 0.2547], ["H", 0.8333, 0.5, 0.2547], ["H", 0.0, 0.8333, 0.2547], ["H", 0.0, 0.3333, 0.2547], ["Si", 0.1023, 0.6613, 0.8493], ["O", 0.7913, 0.6671, 0.6309], ["O", 0.835, 0.8055, 0.8721], ["O", 0.0434, 0.0025, 0.629], ["O", 0.4105, 0.1928, 0.7188], ["Si", 0.6804, 0.004, 0.639], ["Si", 0.6065, 0.0118, 0.8042], ["O", 0.9813, 0.6298, 0.9197], ["O", 0.801, 0.8687, 0.8097], ["O", 0.5058, 0.0756, 0.8152], ["O", 0.6431, 0.3059, 0.9654], ["O", 0.0467, 0.1433, 0.8226], ["Si", 0.6819, 0.228, 0.9006], ["O", 0.1346, 0.08, 0.8685], ["O", 0.1908, 0.4997, 0.6696], ["O", 0.9327, 0.5222, 0.8473], ["Si", 0.2541, 0.1585, 0.7052], ["O", 0.2685, 0.0939, 0.8199], ["O", 0.5548, 0.854, 0.8193], ["O", 0.3217, 0.7287, 0.7665], ["O", 0.6346, 0.4333, 0.8355], ["O", 0.2939, 0.5646, 0.7209], ["O", 0.6689, 0.3249, 0.6292], ["O", 0.9941, 0.4924, 0.9655], ["O", 0.551, 0.5781, 0.8692], ["Si", 0.1925, 0.0164, 0.6434], ["O", 0.9729, 0.2527, 0.6703], ["O", 0.4214, 0.6484, 0.9159], ["O", 0.154, 0.3029, 0.9649], ["N", 0.7144, 0.4488, 0.7522], ["O", 0.3276, 0.1574, 0.6273], ["Si", 0.3259, 0.8426, 0.9508], ["Si", 0.8982, 0.0462, 0.8038], ["Si", 0.0714, 0.3801, 0.6487], ["O", 0.2154, 0.0531, 0.6772], ["Si", 0.4942, 0.8172, 0.7569], ["O", 0.9887, 0.4847, 0.7187], ["Si", 0.5453, 0.6654, 0.9398], ["O", 0.1398, 0.5085, 0.9193], ["N", 0.8454, 0.3314, 0.9182], ["Ge", 0.025, 0.8973, 0.8784], ["N", 0.2021, 0.8623, 0.6329], ["Ge", 0.5665, 0.8255, 0.6873], ["O", 0.037, 0.6574, 0.7662], ["O", 0.3572, 0.1752, 0.9639], ["Ge", 0.011, 0.7755, 0.9417], ["O", 0.8561, 0.6958, 0.9645], ["O", 0.1066, 0.0788, 0.7252], ["Ge", 0.5202, 0.3292, 0.7459], ["Ge", 0.8952, 0.521, 0.7457], ["Si", 0.5071, 0.4765, 0.8403], ["N", 0.4763, 0.0039, 0.9618], ["Si", 0.8363, 0.1698, 0.9265], ["O", 0.4195, 0.828, 0.6711], ["Si", 0.3735, 0.0782, 0.7972], ["O", 0.951, 0.0632, 0.7706], ["O", 0.5397, 0.5939, 0.8149], ["N", 0.8555, 0.1512, 0.9627], ["O", 0.095, 0.8022, 0.8601], ["O", 0.1533, 0.3269, 0.6266], ["Ge", 0.1569, 0.5709, 0.7008], ["O", 0.3368, 0.3408, 0.8417], ["Si", 0.7054, 0.6553, 0.8863], ["O", 0.5844, 0.7468, 0.7707], ["Si", 0.0165, 0.1538, 0.9526], ["O", 0.9991, 0.461, 0.6291], ["Si", 0.6421, 0.6008, 0.6517], ["O", 0.3325, 0.7055, 0.9661], ["O", 0.9786, 0.1521, 0.9184], ["O", 0.2746, 0.3192, 0.699], ["O", 0.6523, 0.4775, 0.6715], ["O", 0.818, 0.1468, 0.6248], ["Si", 0.6871, 0.3518, 0.6636], ["O", 0.6758, 0.6825, 0.9191], ["N", 0.1713, 0.8367, 0.964], ["O", 0.1561, 0.7118, 0.6809], ["O", 0.6977, 0.2779, 0.8675], ["O", 0.4459, 0.2174, 0.7764], ["N", 0.7285, 0.2771, 0.6885], ["O", 0.145, 0.3182, 0.7475], ["O", 0.3046, 0.8072, 0.9166], ["Si", 0.762, 0.4457, 0.8573], ["O", 0.0153, 0.0123, 0.9662], ["Si", 0.9858, 0.488, 0.9304], ["O", 0.2173, 0.6415, 0.8706], ["Si", 0.2711, 0.7688, 0.653], ["O", 0.4932, 0.5257, 0.962], ["O", 0.4395, 0.4418, 0.7446], ["Si", 0.0193, 0.1504, 0.7412], ["O", 0.5368, 0.0088, 0.6267], ["O", 0.7572, 0.5356, 0.8851], ["O", 0.509, 0.5199, 0.6286], ["O", 0.1677, 0.6889, 0.8163], ["O", 0.607, 0.6912, 0.6754], ["Ge", 0.8165, 0.174, 0.6917], ["Si", 0.2745, 0.6488, 0.9043], ["O", 0.2625, 0.9225, 0.7818], ["Si", 0.4983, 0.1711, 0.9505], ["O", 0.6677, 0.855, 0.6255], ["Si", 0.6242, 0.7609, 0.8049], ["O", 0.8828, 0.1456, 0.7242], ["O", 0.6274, 0.8058, 0.9623], ["O", 0.5309, 0.8318, 0.7231], ["O", 0.783, 0.106, 0.8083], ["N", 0.7091, 0.9973, 0.6744], ["O", 0.0433, 0.9076, 0.916], ["Si", 0.1977, 0.1701, 0.8382], ["O", 0.3073, 0.6815, 0.6274], ["Si", 0.1964, 0.7482, 0.7831], ["Si", 0.2926, 0.4141, 0.7284], ["O", 0.6898, 0.078, 0.9069], ["O", 0.5315, 0.2011, 0.9161], ["O", 0.5676, 0.9819, 0.7696]]}, "structure_after_r2scan": {"lattice_angstrom": [[9.228, 5.328, 0.0], [-9.228, 5.328, 0.0], [0.0, 0.0, 46.22]], "sites_fractional": [["Si", 0.9995, 0.4929, 0.5941], ["Si", 0.1718, 0.8337, 0.5948], ["Si", 0.0075, 0.0002, 0.594], ["Si", 0.1657, 0.3309, 0.5916], ["Si", 0.3295, 0.6689, 0.5929], ["Si", 0.3354, 0.1671, 0.5923], ["Si", 0.5, 0.5032, 0.5933], ["Si", 0.6663, 0.8343, 0.5907], ["Si", 0.5046, 0.0016, 0.5917], ["Si", 0.6673, 0.3315, 0.5936], ["Si", 0.8271, 0.6675, 0.5954], ["Si", 0.8337, 0.1647, 0.5901], ["C", 0.1621, 0.6643, 0.5799], ["C", 0.3358, 1.0, 0.5793], ["C", 0.1689, 0.1668, 0.5788], ["C", 0.3329, 0.5015, 0.5802], ["C", 0.4981, 0.8321, 0.5783], ["C", 0.5019, 0.3354, 0.5805], ["C", 0.6658, 0.6671, 0.579], ["C", 0.8388, 0.9989, 0.5788], ["C", 0.668, 0.1689, 0.578], ["C", 0.834, 0.5012, 0.582], ["C", 0.0002, 0.8299, 0.5814], ["C", 0.9998, 0.3314, 0.5782], ["Si", 0.1651, 0.6664, 0.5388], ["Si", 0.3337, 0.9996, 0.5385], ["Si", 0.1666, 0.1663, 0.5383], ["Si", 0.3336, 0.5007, 0.5388], ["Si", 0.499, 0.8327, 0.5381], ["Si", 0.5003, 0.3336, 0.5389], ["Si", 0.6667, 0.6667, 0.5384], ["Si", 0.8353, 0.9997, 0.5382], ["Si", 0.6665, 0.1674, 0.5379], ["Si", 0.8339, 0.5007, 0.5395], ["Si", 0.9997, 0.832, 0.5394], ["Si", 0.9998, 0.3332, 0.5379], ["C", 0.1667, 0.5, 0.5249], ["C", 0.3333, 0.8333, 0.5249], ["C", 0.1667, 1.0, 0.5249], ["C", 0.3333, 0.3333, 0.5249], ["C", 0.5, 0.6667, 0.5249], ["C", 0.5, 0.1667, 0.5249], ["C", 0.6667, 0.5, 0.5249], ["C", 0.8333, 0.8333, 0.5249], ["C", 0.6667, 1.0, 0.5249], ["C", 0.8333, 0.3333, 0.5249], ["C", 0.0, 0.6667, 0.5249], ["C", 0.0, 0.1667, 0.5249], ["Si", 0.1667, 0.5, 0.484], ["Si", 0.3333, 0.8333, 0.484], ["Si", 0.1667, 1.0, 0.484], ["Si", 0.3333, 0.3333, 0.484], ["Si", 0.5, 0.6667, 0.484], ["Si", 0.5, 0.1667, 0.484], ["Si", 0.6667, 0.5, 0.484], ["Si", 0.8333, 0.8333, 0.484], ["Si", 0.6667, 1.0, 0.484], ["Si", 0.8333, 0.3333, 0.484], ["Si", 0.0, 0.6667, 0.484], ["Si", 0.0, 0.1667, 0.484], ["C", 0.1667, 0.6667, 0.4703], ["C", 0.3333, 0.0, 0.4703], ["C", 0.1667, 0.1667, 0.4703], ["C", 0.3333, 0.5, 0.4703], ["C", 0.5, 0.8333, 0.4703], ["C", 0.5, 0.3333, 0.4703], ["C", 0.6667, 0.6667, 0.4703], ["C", 0.8333, 0.0, 0.4703], ["C", 0.6667, 0.1667, 0.4703], ["C", 0.8333, 0.5, 0.4703], ["C", 0.0, 0.8333, 0.4703], ["C", 0.0, 0.3333, 0.4703], ["Si", 0.1667, 0.6667, 0.4295], ["Si", 0.3333, 0.0, 0.4295], ["Si", 0.1667, 0.1667, 0.4295], ["Si", 0.3333, 0.5, 0.4295], ["Si", 0.5, 0.8333, 0.4295], ["Si", 0.5, 0.3333, 0.4295], ["Si", 0.6667, 0.6667, 0.4295], ["Si", 0.8333, 0.0, 0.4295], ["Si", 0.6667, 0.1667, 0.4295], ["Si", 0.8333, 0.5, 0.4295], ["Si", 0.0, 0.8333, 0.4295], ["Si", 0.0, 0.3333, 0.4295], ["C", 1.0, 0.5, 0.416], ["C", 0.1667, 0.8333, 0.416], ["C", 0.0, 0.0, 0.416], ["C", 0.1667, 0.3333, 0.416], ["C", 0.3333, 0.6667, 0.416], ["C", 0.3333, 0.1667, 0.416], ["C", 0.5, 0.5, 0.416], ["C", 0.6667, 0.8333, 0.416], ["C", 0.5, 1.0, 0.416], ["C", 0.6667, 0.3333, 0.416], ["C", 0.8333, 0.6667, 0.416], ["C", 0.8333, 0.1667, 0.416], ["Si", 1.0, 0.5, 0.375], ["Si", 0.1667, 0.8333, 0.375], ["Si", 0.0, 0.0, 0.375], ["Si", 0.1667, 0.3333, 0.375], ["Si", 0.3333, 0.6667, 0.375], ["Si", 0.3333, 0.1667, 0.375], ["Si", 0.5, 0.5, 0.375], ["Si", 0.6667, 0.8333, 0.375], ["Si", 0.5, 1.0, 0.375], ["Si", 0.6667, 0.3333, 0.375], ["Si", 0.8333, 0.6667, 0.375], ["Si", 0.8333, 0.1667, 0.375], ["C", 0.1667, 0.6667, 0.3614], ["C", 0.3333, 0.0, 0.3614], ["C", 0.1667, 0.1667, 0.3614], ["C", 0.3333, 0.5, 0.3614], ["C", 0.5, 0.8333, 0.3614], ["C", 0.5, 0.3333, 0.3614], ["C", 0.6667, 0.6667, 0.3614], ["C", 0.8333, 0.0, 0.3614], ["C", 0.6667, 0.1667, 0.3614], ["C", 0.8333, 0.5, 0.3614], ["C", 0.0, 0.8333, 0.3614], ["C", 0.0, 0.3333, 0.3614], ["H", 0.1667, 0.6667, 0.3382], ["H", 0.3333, 0.0, 0.3382], ["H", 0.1667, 0.1667, 0.3382], ["H", 0.3333, 0.5, 0.3382], ["H", 0.5, 0.8333, 0.3382], ["H", 0.5, 0.3333, 0.3382], ["H", 0.6667, 0.6667, 0.3382], ["H", 0.8333, 0.0, 0.3382], ["H", 0.6667, 0.1667, 0.3382], ["H", 0.8333, 0.5, 0.3382], ["H", 0.0, 0.8333, 0.3382], ["H", 0.0, 0.3333, 0.3382], ["Si", 0.9981, 0.4974, 0.0005], ["Si", 0.1651, 0.8344, 0.0014], ["Si", 0.001, 0.9991, 0.0019], ["Si", 0.1657, 0.3311, 0.0004], ["Si", 0.3302, 0.6721, 0.001], ["Si", 0.3348, 0.168, 0.9999], ["Si", 0.4989, 0.5045, 0.9979], ["Si", 0.6597, 0.8283, 0.998], ["Si", 0.498, 0.0008, 0.0], ["Si", 0.6644, 0.3323, 0.0005], ["Si", 0.8362, 0.671, 0.9997], ["Si", 0.8331, 0.1635, 0.9991], ["C", 0.1625, 0.6654, 0.0145], ["C", 0.3329, 0.0013, 0.0144], ["C", 0.1688, 0.167, 0.0142], ["C", 0.3316, 0.5022, 0.012], ["C", 0.5001, 0.8354, 0.0137], ["C", 0.4991, 0.3376, 0.013], ["C", 0.6663, 0.6666, 0.0124], ["C", 0.8295, 0.9951, 0.0129], ["C", 0.6672, 0.166, 0.0131], ["C", 0.8316, 0.5003, 0.0128], ["C", 0.0001, 0.834, 0.0145], ["C", 0.999, 0.3314, 0.0136], ["Si", 0.1658, 0.6662, 0.0548], ["Si", 0.3332, 0.0003, 0.0547], ["Si", 0.1676, 0.1667, 0.0547], ["Si", 0.3329, 0.5002, 0.0539], ["Si", 0.5006, 0.8343, 0.0544], ["Si", 0.4997, 0.3347, 0.0541], ["Si", 0.6666, 0.6666, 0.0538], ["Si", 0.8316, 0.9983, 0.0541], ["Si", 0.6669, 0.166, 0.0542], ["Si", 0.8326, 0.5, 0.0541], ["Si", 0.0, 0.8334, 0.055], ["Si", 0.9997, 0.3328, 0.0543], ["C", 0.1667, 0.5, 0.068], ["C", 0.3333, 0.8333, 0.068], ["C", 0.1667, 1.0, 0.068], ["C", 0.3333, 0.3333, 0.068], ["C", 0.5, 0.6667, 0.068], ["C", 0.5, 0.1667, 0.068], ["C", 0.6667, 0.5, 0.068], ["C", 0.8333, 0.8333, 0.068], ["C", 0.6667, 1.0, 0.068], ["C", 0.8333, 0.3333, 0.068], ["C", 0.0, 0.6667, 0.068], ["C", 0.0, 0.1667, 0.068], ["Si", 0.1667, 0.5, 0.109], ["Si", 0.3333, 0.8333, 0.109], ["Si", 0.1667, 1.0, 0.109], ["Si", 0.3333, 0.3333, 0.109], ["Si", 0.5, 0.6667, 0.109], ["Si", 0.5, 0.1667, 0.109], ["Si", 0.6667, 0.5, 0.109], ["Si", 0.8333, 0.8333, 0.109], ["Si", 0.6667, 1.0, 0.109], ["Si", 0.8333, 0.3333, 0.109], ["Si", 0.0, 0.6667, 0.109], ["Si", 0.0, 0.1667, 0.109], ["C", 0.1667, 0.6667, 0.1226], ["C", 0.3333, 0.0, 0.1226], ["C", 0.1667, 0.1667, 0.1226], ["C", 0.3333, 0.5, 0.1226], ["C", 0.5, 0.8333, 0.1226], ["C", 0.5, 0.3333, 0.1226], ["C", 0.6667, 0.6667, 0.1226], ["C", 0.8333, 0.0, 0.1226], ["C", 0.6667, 0.1667, 0.1226], ["C", 0.8333, 0.5, 0.1226], ["C", 0.0, 0.8333, 0.1226], ["C", 0.0, 0.3333, 0.1226], ["Si", 0.1667, 0.6667, 0.1634], ["Si", 0.3333, 0.0, 0.1634], ["Si", 0.1667, 0.1667, 0.1634], ["Si", 0.3333, 0.5, 0.1634], ["Si", 0.5, 0.8333, 0.1634], ["Si", 0.5, 0.3333, 0.1634], ["Si", 0.6667, 0.6667, 0.1634], ["Si", 0.8333, 0.0, 0.1634], ["Si", 0.6667, 0.1667, 0.1634], ["Si", 0.8333, 0.5, 0.1634], ["Si", 0.0, 0.8333, 0.1634], ["Si", 0.0, 0.3333, 0.1634], ["C", 1.0, 0.5, 0.1769], ["C", 0.1667, 0.8333, 0.1769], ["C", 0.0, 0.0, 0.1769], ["C", 0.1667, 0.3333, 0.1769], ["C", 0.3333, 0.6667, 0.1769], ["C", 0.3333, 0.1667, 0.1769], ["C", 0.5, 0.5, 0.1769], ["C", 0.6667, 0.8333, 0.1769], ["C", 0.5, 1.0, 0.1769], ["C", 0.6667, 0.3333, 0.1769], ["C", 0.8333, 0.6667, 0.1769], ["C", 0.8333, 0.1667, 0.1769], ["Si", 1.0, 0.5, 0.2179], ["Si", 0.1667, 0.8333, 0.2179], ["Si", 0.0, 0.0, 0.2179], ["Si", 0.1667, 0.3333, 0.2179], ["Si", 0.3333, 0.6667, 0.2179], ["Si", 0.3333, 0.1667, 0.2179], ["Si", 0.5, 0.5, 0.2179], ["Si", 0.6667, 0.8333, 0.2179], ["Si", 0.5, 1.0, 0.2179], ["Si", 0.6667, 0.3333, 0.2179], ["Si", 0.8333, 0.6667, 0.2179], ["Si", 0.8333, 0.1667, 0.2179], ["C", 0.1667, 0.6667, 0.2315], ["C", 0.3333, 0.0, 0.2315], ["C", 0.1667, 0.1667, 0.2315], ["C", 0.3333, 0.5, 0.2315], ["C", 0.5, 0.8333, 0.2315], ["C", 0.5, 0.3333, 0.2315], ["C", 0.6667, 0.6667, 0.2315], ["C", 0.8333, 0.0, 0.2315], ["C", 0.6667, 0.1667, 0.2315], ["C", 0.8333, 0.5, 0.2315], ["C", 0.0, 0.8333, 0.2315], ["C", 0.0, 0.3333, 0.2315], ["H", 0.1667, 0.6667, 0.2547], ["H", 0.3333, 0.0, 0.2547], ["H", 0.1667, 0.1667, 0.2547], ["H", 0.3333, 0.5, 0.2547], ["H", 0.5, 0.8333, 0.2547], ["H", 0.5, 0.3333, 0.2547], ["H", 0.6667, 0.6667, 0.2547], ["H", 0.8333, 0.0, 0.2547], ["H", 0.6667, 0.1667, 0.2547], ["H", 0.8333, 0.5, 0.2547], ["H", 0.0, 0.8333, 0.2547], ["H", 0.0, 0.3333, 0.2547], ["Si", 0.1036, 0.6579, 0.8495], ["O", 0.7924, 0.6673, 0.6309], ["O", 0.8345, 0.7996, 0.8721], ["O", 0.0423, 0.0002, 0.6291], ["O", 0.4095, 0.1868, 0.7191], ["Si", 0.6787, 0.0031, 0.6391], ["Si", 0.6059, 0.0077, 0.8043], ["O", 0.9823, 0.6296, 0.9197], ["O", 0.8021, 0.8664, 0.8097], ["O", 0.5037, 0.0698, 0.8153], ["O", 0.6431, 0.3052, 0.9655], ["O", 0.0469, 0.1406, 0.8226], ["Si", 0.6827, 0.2268, 0.9008], ["O", 0.1346, 0.075, 0.8683], ["O", 0.1928, 0.4967, 0.6697], ["O", 0.9341, 0.5187, 0.8478], ["Si", 0.2537, 0.1538, 0.7054], ["O", 0.2668, 0.0886, 0.8198], ["O", 0.5553, 0.8503, 0.8195], ["O", 0.3226, 0.724, 0.7669], ["O", 0.6364, 0.4304, 0.8356], ["O", 0.2964, 0.5613, 0.721], ["O", 0.6681, 0.3238, 0.6293], ["O", 0.9933, 0.4911, 0.9656], ["O", 0.5501, 0.5713, 0.8696], ["Si", 0.1907, 0.013, 0.6435], ["O", 0.974, 0.2519, 0.6705], ["O", 0.4222, 0.6464, 0.9165], ["O", 0.1542, 0.3018, 0.965], ["N", 0.7141, 0.441, 0.7527], ["O", 0.3254, 0.1538, 0.6275], ["Si", 0.3267, 0.8428, 0.9508], ["Si", 0.8982, 0.0439, 0.8039], ["Si", 0.072, 0.3788, 0.6487], ["O", 0.2137, 0.0483, 0.6774], ["Si", 0.4946, 0.8125, 0.757], ["O", 0.9918, 0.4795, 0.719], ["Si", 0.5469, 0.6632, 0.9401], ["O", 0.1403, 0.508, 0.9197], ["N", 0.846, 0.3304, 0.9184], ["Ge", 0.0246, 0.8928, 0.8784], ["N", 0.2003, 0.8594, 0.6331], ["Ge", 0.5666, 0.8234, 0.6872], ["O", 0.0372, 0.6503, 0.7663], ["O", 0.3585, 0.1753, 0.964], ["Ge", 0.0112, 0.7746, 0.9419], ["O", 0.8567, 0.6952, 0.9646], ["O", 0.1062, 0.0752, 0.7254], ["Ge", 0.5208, 0.3233, 0.7459], ["Ge", 0.8945, 0.514, 0.7456], ["Si", 0.5079, 0.4722, 0.8403], ["N", 0.4766, 0.0041, 0.9619], ["Si", 0.8377, 0.1693, 0.9267], ["O", 0.418, 0.8244, 0.6717], ["Si", 0.372, 0.0723, 0.7971], ["O", 0.9507, 0.0623, 0.7707], ["O", 0.5422, 0.5916, 0.8154], ["N", 0.8575, 0.1506, 0.9627], ["O", 0.0966, 0.7989, 0.8604], ["O", 0.1526, 0.3246, 0.6266], ["Ge", 0.1596, 0.568, 0.7008], ["O", 0.3377, 0.3363, 0.8416], ["Si", 0.7048, 0.6496, 0.8865], ["O", 0.5847, 0.7425, 0.771], ["Si", 0.0179, 0.1533, 0.9525], ["O", 0.0006, 0.461, 0.6294], ["Si", 0.6437, 0.6005, 0.6515], ["O", 0.3332, 0.7065, 0.9663], ["O", 0.9801, 0.1523, 0.9184], ["O", 0.2756, 0.3149, 0.6993], ["O", 0.6545, 0.4778, 0.6713], ["O", 0.8165, 0.1458, 0.6252], ["Si", 0.6885, 0.3515, 0.6635], ["O", 0.676, 0.6787, 0.9192], ["N", 0.1718, 0.8361, 0.964], ["O", 0.1559, 0.7076, 0.6811], ["O", 0.6989, 0.2742, 0.8675], ["O", 0.4449, 0.2114, 0.7763], ["N", 0.7298, 0.2776, 0.6887], ["O", 0.1469, 0.3154, 0.7476], ["O", 0.3058, 0.8057, 0.9166], ["Si", 0.7632, 0.4422, 0.8574], ["O", 0.016, 0.012, 0.9662], ["Si", 0.986, 0.4877, 0.9305], ["O", 0.2187, 0.6384, 0.8708], ["Si", 0.2707, 0.7669, 0.653], ["O", 0.4947, 0.524, 0.9623], ["O", 0.4406, 0.4363, 0.7448], ["Si", 0.0197, 0.1485, 0.7411], ["O", 0.5348, 0.0065, 0.6268], ["O", 0.7563, 0.5296, 0.8856], ["O", 0.5097, 0.5192, 0.6287], ["O", 0.1679, 0.6848, 0.8166], ["O", 0.6104, 0.6914, 0.6755], ["Ge", 0.8173, 0.1738, 0.6916], ["Si", 0.2758, 0.6472, 0.9045], ["O", 0.261, 0.9167, 0.7818], ["Si", 0.4991, 0.1711, 0.9506], ["O", 0.6668, 0.8544, 0.6259], ["Si", 0.6254, 0.758, 0.8051], ["O", 0.884, 0.1446, 0.7241], ["O", 0.6285, 0.8037, 0.9626], ["O", 0.5314, 0.8265, 0.7232], ["O", 0.7824, 0.1028, 0.8086], ["N", 0.7068, 0.9971, 0.6746], ["O", 0.0413, 0.9054, 0.916], ["Si", 0.1978, 0.166, 0.8381], ["O", 0.3078, 0.6807, 0.6275], ["Si", 0.1962, 0.7425, 0.7832], ["Si", 0.2945, 0.4106, 0.7285], ["O", 0.6913, 0.0772, 0.9072], ["O", 0.5324, 0.2007, 0.9161], ["O", 0.5677, 0.9772, 0.7698]]}, "definitions": "The barrier for holes is the channel's valence edge less the insulator's, and that for electrons is the insulator's conduction edge less the channel's. By our own rule, the glass's valence edge passes over one filled level for every 20 anions, which in oxides usually puts it 0.2 to 0.7 eV under the highest, and with nitrogen can put it further. Its conduction edge passes over up to as many empty levels that are spread over fewer than ten atoms.", "run_times": ["r²SCAN and HSE06 on the channel's crystal (8 atoms): 8 s on 16 vCPUs (Intel Xeon).", "melt, quench and vibrations of the glass with PET-MAD, 6 runs (116 atoms): 2,434 to 2,591 s each on 4 vCPUs (AMD EPYC).", "r²SCAN relaxation of the glass in the DFT code, with no result: 590 s on 16 vCPUs (AMD EPYC).", "r²SCAN relaxation of the glass in the DFT code, 5 runs (116 atoms): 191 to 899 s each on 16 vCPUs (AMD EPYC).", "levels of the glass in the DFT code, once with HSE06 and twice with dielectric-dependent PBE0, 5 runs (116 atoms): 229 to 777 s each on 16 vCPUs (AMD EPYC, Intel Xeon).", "melt and quench of the insulator on the channel with PET-MAD, 10 runs (281 atoms): 717 to 2,177 s each on 16 vCPUs (AMD EPYC, Intel Xeon).", "r²SCAN relaxation of the stack in the DFT code, 10 runs (377 atoms): 164 to 499 s each on 16 vCPUs (AMD EPYC, Intel Xeon)."]}